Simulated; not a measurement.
{"formula": "NaMgSbTe3", "space_group": "P2_1/m", "property": "relaxed structure and formation energy", "method": {"name": "r²SCAN+rVV10", "program": "dft"}, "notes": ["DFT took every step of the relaxation. No distortion of lower symmetry was looked for, except any that an order of spins or orbitals brings, so the crystal may be unstable against one.", "The values with spin–orbit coupling rest on a further run, with no atom moved. All the others leave it out.", "The hull is built from a list of measured and predicted phases of these elements, in the same method. Most of those were relaxed by a learned potential and then loosely by DFT, which in a few left the potential's cell as it was.", "A label such as Te1 counts that element's sites, in the structure's order.", "The formation energy is relative to bcc Na, hcp Mg, rhombohedral Sb and trigonal Te.", "Our list of phases has no other structure of this formula, so none was compared.", "Without spin–orbit coupling, a narrow gap in r²SCAN+rVV10 of a compound of Sb, Te, Hg or Tl can be too wide as well as too narrow.", "With spin–orbit coupling a gap in r²SCAN+rVV10 is usually too narrow, so it needn't be nearer the real one than the gap without."], "caution": "Some of these results are doubtful; see the notes after them.", "structure": {"cell": {"a": 9.116, "b": 4.41, "c": 10.012, "beta": 102}, "sites": [["Na", "2e", 0.1941, 0.25, 0.2333], ["Mg", "2e", 0.0912, 0.25, 0.6063], ["Sb", "2e", 0.667, 0.25, 0.1282], ["Te", "2e", 0.1048, 0.25, 0.8858], ["Te", "2e", 0.5695, 0.25, 0.8393], ["Te", "2e", 0.7771, 0.25, 0.4923]], "relaxed_in": "r²SCAN+rVV10", "before_relaxation": {"source": "a calculated one from the Alexandria database", "space_group": "P2_1/m", "cell": {"a": 9.487, "b": 4.445, "c": 10.031, "beta": 101.7}, "sites": [["Na", "2e", 0.1946, 0.25, 0.2296], ["Mg", "2e", 0.0895, 0.25, 0.6061], ["Sb", "2e", 0.664, 0.25, 0.13], ["Te", "2e", 0.1155, 0.25, 0.8888], ["Te", "2e", 0.5661, 0.25, 0.8398], ["Te", "2e", 0.7856, 0.25, 0.4974]]}}, "values": {"formation_energy_eV_per_atom": -0.642, "energy_above_hull_meV_per_atom": 55, "cohesive_energy_eV_per_atom": 2.85, "band_gap_eV": 1.19, "gap_is_direct": false, "least_direct_gap_eV": 1.35, "density_g_per_cm3": 4.66, "volume_Å3_per_atom": 32.81, "magnetic_order": "none", "formation_energy_with_spin_orbit_eV_per_atom": -0.633, "band_gap_with_spin_orbit_eV": 1.07, "least_direct_gap_with_spin_orbit_eV": 1.15, "dimensions_of_bonding": 3, "is_polar": false, "nearest_neighbours_Å": {"Mg–Te": 2.78, "Sb–Te": 2.84, "Na–Te": 3.27}, "neighbours": {"Na": "7 Te at 3.27 to 3.52 Å", "Mg": "4 Te (1 at 2.78, 2 at 2.79 and 1 at 2.85 Å) [MgTe₄ tetrahedron, angles 104 to 115°]", "Sb": "6 Te (5 at 2.84 to 3.15 and 1 at 3.57 Å)", "Te1": "1 Mg at 2.78 Å, 2 Sb at 3.05 Å and 3 Na (1 at 3.40 and 2 at 3.52 Å)", "Te2": "3 Sb (1 at 2.84 and 2 at 3.15 Å) and 2 Na at 3.27 Å", "Te3": "3 Mg (2 at 2.79 and 1 at 2.85 Å), 2 Na at 3.49 Å and 1 Sb at 3.57 Å"}, "shortest_distances_of_other_pairs_Å": {"Mg–Mg": 3.27, "Mg–Sb": 3.79, "Na–Mg": 3.99}, "lowest_mixture_of_other_formulas": [{"formula": "NaSbTe2", "space_group": "R-3m", "share_of_atoms": 0.667, "formation_energy_eV_per_atom": -0.532, "structure_is_from": "the Materials Project"}, {"formula": "MgTe", "space_group": "P6_3mc", "share_of_atoms": 0.333, "formation_energy_eV_per_atom": -1.029, "structure_is_from": "the Materials Project"}], "energy_above_that_mixture_meV_per_atom": 55, "lower_form_from_a_second_start": {"space_group": "P2_1/m", "cell": {"a": 10.977, "b": 4.41, "c": 7.996, "beta": 100.09}, "sites": [["Na", "2e", 0.3382, 0.25, 0.3715], ["Mg", "2e", 0.0738, 0.25, 0.6586], ["Sb", "2e", 0.6692, 0.25, 0.0821], ["Te", "2e", 0.1636, 0.25, 1.0071], ["Te", "2e", 0.4973, 0.25, 0.7697], ["Te", "2e", 0.8271, 0.25, 0.4915]]}}, "notes_on_the_results": {"notes": ["Through its 7 Te, Na shares faces with 2 Na, edges with 2 Na, 3 Mg and 4 Sb, and corners with 3 Mg and 6 Sb. Through its 4 Te, Mg shares edges with 3 Na, 2 Mg and 2 Sb, and corners with 3 Na, 2 Mg (Mg–Te–Mg 105°) and 1 Sb. Through its 6 Te, Sb shares edges with 4 Na, 2 Mg and 4 Sb, and corners with 6 Na and 1 Mg.", "Started from a learned potential's guess instead, DFT relaxes the crystal into another form, with space group P2_1/m and 31.76 Å³ per atom, which is 27 meV per atom lower, and which the energy above the hull doesn't count.", "Neighbours in that form: Na has 6 Te at 3.17 to 3.35 Å [NaTe₆ octahedron, angles 85 to 96°]. Mg has 4 Te (1 at 2.79, 1 at 2.80 and 2 at 2.82 Å) [MgTe₄ tetrahedron, angles 102 to 128°]. Sb has 6 Te at 2.85 to 3.42 Å [SbTe₆ octahedron, uneven bonds, angles 83 to 97°]. Te1 has 1 Mg at 2.79 Å, 2 Sb at 3.03 Å and 1 Na at 3.19 Å. Te2 has 3 Sb (1 at 2.85 and 2 at 3.22 Å) and 3 Na (2 at 3.18 and 1 at 3.35 Å). Te3 has 3 Mg (1 at 2.80 and 2 at 2.82 Å), 2 Na at 3.17 Å and 1 Sb at 3.42 Å. The shortest Mg–Mg distance is 3.53 Å and Mg–Sb 3.88 Å.", "The other values and the later notes are of the crystal, and not of that form.", "No moments survive from a start with parallel spins.", "The band gap is indirect, from a point near k = (0, 0.17, 0.5) to the zone-boundary point k = (0.5, 0, 0). The least direct gap lies at the zone-boundary point k = (0.5, 0, 0). Here k is in the reciprocal axes of the conventional cell."], "on_the_method": {"known_error": "On compounds with a large volume per atom in our tests, it missed measured formation enthalpies by 0.06 eV per atom and volumes by 1.7% on average. Its competing phases and elements may have used any of our builds. Put on one zero, their energies agreed within 0.13 meV per atom in nine of ten, but about one magnetic run in fifty ended in another state."}}, "run_times": {"relaxation_and_ground_state": ["The learned potential PET-MAD, first guess at the structure, which DFT may not use (12 atoms): 18 s on 4 vCPUs (AMD EPYC).", "r²SCAN+rVV10 single point, 3 runs (12 atoms): from 14 s (18 k-points) to 44 s (30 k-points, spin-polarised) on 4 vCPUs (Intel Xeon), summing to 96 s.", "r²SCAN+rVV10 single point, 2 runs (12 atoms, 100 k-points): 11 to 12 s each on 16 vCPUs (Intel Xeon).", "r²SCAN+rVV10 relaxation, 2 runs (12 atoms): 8 s (30 k-points, 6 steps) and 15 s (24 k-points, 10 steps) on 16 vCPUs.", "r²SCAN+rVV10 relaxation (12 atoms, 16 k-points, 7 steps): 38 s on 4 vCPUs (Intel Xeon).", "r²SCAN+rVV10 single point with band energies, 2 runs (12 atoms, 30 k-points): 13 s (bands at 29 k-points) and 15 s (bands at 70 k-points) on 16 vCPUs (Intel Xeon).", "r²SCAN+rVV10+SOC single point with band energies, 2 runs (12 atoms, 18 k-points): 15 s (bands at 14 k-points) and 24 s (with a search for the band edges over many further k-points) on 16 vCPUs (Intel Xeon).", "Together these used 40 vCPU-minutes."]}}